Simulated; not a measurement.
{"subject": "A step of wet etching: the Si–C bond of SiF₃–CH₂NH₂, attacked in water by HF, with 3 further water molecules", "context": "The cluster is a free molecule that stands for one site of a low-k film, as made or after a plasma, with no lattice to hold it. The etchant is met in dilute HF. Clusters and etchants are crossed systematically, so this needn't be a workable etch, and one step's rate isn't a film's etch rate.", "cluster_smiles": "N[CH2:2][Si:1](F)(F)F", "etchant_smiles": "[FH:3]", "numbered_atoms": "1 is the centre, 2 leaves it, and 3 or an atom like it attacks. Protons on N, O, S and halogens are free to move, so the names are of the starting forms.", "total_charge": 0, "method": {"search": "A learned potential (OrbMol-v2), with a correction for the solvent that we fitted to DFT, searched at random for the complexes, intermediates and saddles, with protons passing directly or by way of the other molecules. It kept only paths on which the named etchant breaks the named bond, though a water may bind the centre too, and which leave the cluster's other bonds whole. So an attack by another of the molecules, on another bond or on a capping group may be faster. Most of that search ran on a quicker network that we taught to copy the potential, which then refined the lowest. All structures are closed shells, so no path by way of radicals, or of the solid's own electrons and holes, was searched.", "structures_and_vibrations": "B3LYP-D4 in PySCF, in a C-PCM continuum of water with SMD's radii (but at least 2 Å for metals), then converged the lowest candidates, followed each saddle downhill to both its ends by relaxations in short steps, and gave the vibrations, by differences of its forces. Its basis is def2-SVP on H to F, and def2-TZVP on heavier atoms without the main groups' f functions, with diffuse functions on N, chalcogens and halogens. Every structure, vibration and energy here is from DFT or beyond. ", "energies": "Final energies are single points by PySCF, in the def2-TZVPD basis with density fitting, in SMD's continuum of water at 25 °C, with SMD18's radii for Br and I and at least 2 Å for each metal. Elements past Kr have def2's scalar-relativistic core potentials, and there is no other relativity, no spin–orbit coupling and no counterpoise correction. The second continuum is C-PCM, with 1.2 times the van der Waals radii (1.32 Å for H, and at least 2.4 Å for metals) and no surface tensions. The values in a vacuum are on the same structures. There most ions with two or more negative charges don't bind their last electrons, which only the basis holds in. CCSD(T) is a composite estimate of its basis limit in a vacuum, with ωB97M-V's solvation energy added: Hartree–Fock in quadruple zeta, MP2's correlation extrapolated from triple and quadruple zeta (both by PySCF), and Psi4's DLPNO-CCSD(T) less its local MP2 in triple zeta, with its normal cut-offs, but for a tight one on pairs and looser ones on triples. The bases are jun-cc-pV(n+d)Z for H, B to F and Al to Cl, cc-pwCVnZ for the d block, and aug-cc-pwCVnZ less its highest diffuse shell for the heavier p block, with core potentials from Cu on. The d block's outer cores and the heavier p block's d shells are correlated, and other cores are frozen. On 14 small reactions of ours, the local approximation was 0.014 eV (0.6% of their mean size) from canonical CCSD(T) on average, and at most 0.04 eV (3%), and bound every complex a little too weakly.", "charges_and_bond_orders": "Charges, Wiberg's bond orders (both in intrinsic atomic orbitals) and frontier levels are ωB97M-V's in SMD. Atoms are numbered by their lines in that point's own structure, and angles are in degrees.", "free_energies": "A free energy adds to each method's energy the zero-point and thermal terms of a rigid rotor and harmonic oscillator, with Grimme's free-rotor entropy for soft modes, at 1 mol/L. Each state is the lowest arrangement that was found for it, with no symmetry number or entropy of conformers, so values are for one bond. Changes of conformer and of hydrogen bonds, the moves of protons away from an intermediate's centre or within the reactants' and products' complexes, and a metal's uptake of water are all taken to be fast.", "barriers_and_rates": "The barrier is the largest rise in free energy along the path, from the separate reactants, their complex, or any intermediate that is reached before that rise's top. B3LYP-D4, with estimated thermal terms, judges which minima off the path are so reached. But where such a minimum seemed deep enough to raise the barrier, and its way in lay within about 30 kJ/mol of that top, ωB97M-V at 25 °C settles it for all methods. Every method's barrier is along the path that is lowest by ωB97M-V, which needn't be its own lowest. Rates are Eyring's, with no tunnelling or recrossing. The continuum is that of pure water at 25 °C at every temperature, which is a rough stand-in for a hot or concentrated bath, and its own entropy is counted in the energy. Bringing molecules together costs a gas's entropy here, so a barrier from the separate reactants probably grows too fast with temperature, by roughly 15 kJ/mol in 100 K, and these rates give no reliable activation energy."}, "known_errors": "These calculations missed their check against measurements, in every method. On 31 measured rates of molecules in water, ωB97M-V's barriers are 13 kJ/mol (17%) off on average, which is over a hundredfold in rate. It orders 49 of 53 clearly different pairs of molecules' rates rightly, but its differences are about as far off as the measured ones are large. Against 19 etch rates of Si, Ge and their compounds, each taken as one site's barrier, it's 27 kJ/mol (30%) off, and orders only 16 of 21 clear pairs rightly, so it doesn't predict selectivities. Its 22 activation energies are 30 kJ/mol (51%) too low on average. No molecule tested an oxidation, fluoride's attack on Si, or any bond of Si or Ge but Si–O, and nothing tested HfO₂, ZrO₂, a low-k film or any III–V compound but AlN. In our own tests, three new searches in place of the one, with an earlier and less thorough way of following them up, moved 102 barriers by 4 kJ/mol (6%) on average, 13 of them by over 10, and by at most 26. Converging and vibrating the structures again in a triple-zeta basis on every atom moved 21 smaller cases' barriers by 1.2 kJ/mol (1.4%) on average, and by at most 4. The forces leave out the grid's response. Adding it, on a finer grid, moved 34 structures' free energies by 0.3 kJ/mol on average (0.4% of a typical barrier), and by at most 3.", "separate_reactants": {"about": "The zero of every level is the cluster alone at 1 mol/L, and the etchant together with its waters at 1 mol/L, each in the continuum.", "cluster": {"centre": "Si3", "centre's_charge": 2.04, "centre's_neighbours": [{"atoms": "Si3–C2", "group": "CH₂(N), which leaves", "length_ang": 1.837, "bond_order": 0.82, "charge": -0.6}, {"atoms": "Si3–F4", "group": "F", "length_ang": 1.597, "bond_order": 0.66, "charge": -0.57, "hydrogen_bonds_accepted": 0, "angle_from_the_leaving_atom": 113}, {"atoms": "Si3–F5", "group": "F", "length_ang": 1.597, "bond_order": 0.66, "charge": -0.57, "hydrogen_bonds_accepted": 0, "angle_from_the_leaving_atom": 113}, {"atoms": "Si3–F6", "group": "F", "length_ang": 1.598, "bond_order": 0.66, "charge": -0.57, "hydrogen_bonds_accepted": 0, "angle_from_the_leaving_atom": 113}], "highest_filled_eV": -9.633, "lowest_empty_eV": 0.89}, "etchant_with_its_waters": {"molecules": "HF + 3 H₂O", "highest_filled_eV": -11.694}}, "mechanism": "associative: the centre takes a new group, and the bond breaks afterwards", "lowest_path_found": [{"point": "the reactants' complex", "molecules": "SiCH₅NF₃⁺ + F⁻ + 3 H₂O", "free_energy_at_25_C_kJ_per_mol": {"ωB97M-V": -1.4, "PBE0-D3(BJ)": -5.8, "r²SCAN-D4": -8.5, "LC-ωPBE-D3(BJ)": -6.4, "CCSD(T)": 0.4, "ωB97M-V in C-PCM": 7.6}, "energy_without_thermal_terms_by_ωB97M-V_kJ_per_mol": -56.9, "centre": "Si3", "centre's_charge": 2.04, "centre's_neighbours": [{"atoms": "Si3–C2", "group": "CH₂(N), which leaves", "length_ang": 1.85, "bond_order": 0.79, "charge": -0.61}, {"atoms": "Si3–F4", "group": "F", "length_ang": 1.589, "bond_order": 0.67, "charge": -0.56, "hydrogen_bonds_accepted": 0, "angle_from_the_leaving_atom": 114}, {"atoms": "Si3–F5", "group": "F", "length_ang": 1.588, "bond_order": 0.67, "charge": -0.56, "hydrogen_bonds_accepted": 0, "angle_from_the_leaving_atom": 114}, {"atoms": "Si3–F6", "group": "F", "length_ang": 1.59, "bond_order": 0.67, "charge": -0.56, "hydrogen_bonds_accepted": 0, "angle_from_the_leaving_atom": 108}], "imaginary_modes_counted_as_real_per_cm": ["16i"]}, {"point": "saddle 1", "what": "Between the two ends of its descents, Si3–O8 forms and H16 moves from O8 to F7.", "unstable_mode_per_cm": "59i", "that_mode_mostly_changes": ["Si3–O8"], "free_energy_at_25_C_kJ_per_mol": {"ωB97M-V": 19.2, "PBE0-D3(BJ)": 13.9, "r²SCAN-D4": 10.8, "LC-ωPBE-D3(BJ)": 14.3, "CCSD(T)": 24.7, "ωB97M-V in C-PCM": 23.0}, "energy_without_thermal_terms_by_ωB97M-V_kJ_per_mol": -42.7, "centre": "Si3", "centre's_charge": 2.03, "centre's_neighbours": [{"atoms": "Si3–C2", "group": "CH₂(N), which leaves", "length_ang": 1.851, "bond_order": 0.79, "charge": -0.61}, {"atoms": "Si3–F4", "group": "F", "length_ang": 1.588, "bond_order": 0.67, "charge": -0.56, "hydrogen_bonds_accepted": 0, "angle_from_the_leaving_atom": 115}, {"atoms": "Si3–F5", "group": "F", "length_ang": 1.588, "bond_order": 0.67, "charge": -0.56, "hydrogen_bonds_accepted": 0, "angle_from_the_leaving_atom": 115}, {"atoms": "Si3–F6", "group": "F", "length_ang": 1.595, "bond_order": 0.66, "charge": -0.57, "hydrogen_bonds_accepted": 0, "angle_from_the_leaving_atom": 106}, {"atoms": "Si3–O8", "group": "OH₂", "length_ang": 3.314, "bond_order": 0.03, "charge": -0.8, "hydrogen_bonds_accepted": 1, "angle_from_the_leaving_atom": 93}]}, {"point": "intermediate 1", "what": "an adduct", "molecules": "SiCH₆NOF₃ + HF + 2 H₂O", "free_energy_at_25_C_kJ_per_mol": {"ωB97M-V": -50.1, "PBE0-D3(BJ)": -50.3, "r²SCAN-D4": -57.7, "LC-ωPBE-D3(BJ)": -54.5, "CCSD(T)": -44.1, "ωB97M-V in C-PCM": -46.1}, "energy_without_thermal_terms_by_ωB97M-V_kJ_per_mol": -119.1, "centre": "Si3", "centre's_charge": 1.93, "centre's_neighbours": [{"atoms": "Si3–C2", "group": "CH₂(N), which leaves", "length_ang": 1.896, "bond_order": 0.7, "charge": -0.6}, {"atoms": "Si3–F4", "group": "F", "length_ang": 1.71, "bond_order": 0.5, "charge": -0.65, "hydrogen_bonds_accepted": 0, "angle_from_the_leaving_atom": 90}, {"atoms": "Si3–F5", "group": "F", "length_ang": 1.733, "bond_order": 0.46, "charge": -0.63, "hydrogen_bonds_accepted": 1, "angle_from_the_leaving_atom": 92}, {"atoms": "Si3–F6", "group": "F", "length_ang": 1.644, "bond_order": 0.6, "charge": -0.6, "hydrogen_bonds_accepted": 0, "angle_from_the_leaving_atom": 119}, {"atoms": "Si3–O10", "group": "OH", "length_ang": 1.677, "bond_order": 0.69, "charge": -0.88, "hydrogen_bonds_accepted": 1, "angle_from_the_leaving_atom": 122}]}, {"point": "saddle 2", "what": "Between the two ends of its descents, Si3–F7 forms, H17 moves from O10 to O8, H19 moves from F7 to O9 and H21 moves from O9 to O10.", "unstable_mode_per_cm": "180i", "that_mode_mostly_changes": ["Si3–F7", "F7–H19", "O9–H19"], "free_energy_at_25_C_kJ_per_mol": {"ωB97M-V": -11.3, "PBE0-D3(BJ)": -3.5, "r²SCAN-D4": -20.3, "LC-ωPBE-D3(BJ)": -12.1, "CCSD(T)": 1.9, "ωB97M-V in C-PCM": -4.2}, "energy_without_thermal_terms_by_ωB97M-V_kJ_per_mol": -82.1, "centre": "Si3", "centre's_charge": 1.88, "centre's_neighbours": [{"atoms": "Si3–C2", "group": "CH₂(N), which leaves", "length_ang": 1.931, "bond_order": 0.68, "charge": -0.56}, {"atoms": "Si3–F4", "group": "F", "length_ang": 1.724, "bond_order": 0.48, "charge": -0.66, "hydrogen_bonds_accepted": 0, "angle_from_the_leaving_atom": 89}, {"atoms": "Si3–F5", "group": "F", "length_ang": 1.675, "bond_order": 0.53, "charge": -0.64, "hydrogen_bonds_accepted": 0, "angle_from_the_leaving_atom": 98}, {"atoms": "Si3–F6", "group": "F", "length_ang": 1.697, "bond_order": 0.5, "charge": -0.65, "hydrogen_bonds_accepted": 0, "angle_from_the_leaving_atom": 91}, {"atoms": "Si3–F7", "group": "F", "length_ang": 2.229, "bond_order": 0.19, "charge": -0.6, "hydrogen_bonds_accepted": 1, "angle_from_the_leaving_atom": 80}, {"atoms": "Si3–O8", "group": "OH", "length_ang": 1.724, "bond_order": 0.63, "charge": -0.87, "hydrogen_bonds_accepted": 1, "angle_from_the_leaving_atom": 164}], "other_changing_bonds": [{"atoms": "F7–H19", "length_ang": 1.206, "bond_order": 0.35}, {"atoms": "O9–H19", "length_ang": 1.147, "bond_order": 0.48}, {"atoms": "O9–H21", "length_ang": 1.03, "bond_order": 0.64}, {"atoms": "O10–H21", "length_ang": 1.534, "bond_order": 0.19}]}, {"point": "intermediate 2", "what": "an adduct", "molecules": "SiCH₇NOF₄ + 2 H₂O", "free_energy_at_25_C_kJ_per_mol": {"ωB97M-V": -59.0, "PBE0-D3(BJ)": -46.4, "r²SCAN-D4": -59.0, "LC-ωPBE-D3(BJ)": -56.2, "CCSD(T)": -52.4, "ωB97M-V in C-PCM": -52.8}, "energy_without_thermal_terms_by_ωB97M-V_kJ_per_mol": -136.9, "centre": "Si3", "centre's_charge": 1.91, "centre's_neighbours": [{"atoms": "Si3–C2", "group": "CH₂(N), which leaves", "length_ang": 1.935, "bond_order": 0.66, "charge": -0.58}, {"atoms": "Si3–F4", "group": "F", "length_ang": 1.692, "bond_order": 0.53, "charge": -0.64, "hydrogen_bonds_accepted": 0, "angle_from_the_leaving_atom": 170}, {"atoms": "Si3–F5", "group": "F", "length_ang": 1.697, "bond_order": 0.5, "charge": -0.65, "hydrogen_bonds_accepted": 0, "angle_from_the_leaving_atom": 89}, {"atoms": "Si3–F6", "group": "F", "length_ang": 1.684, "bond_order": 0.53, "charge": -0.64, "hydrogen_bonds_accepted": 0, "angle_from_the_leaving_atom": 97}, {"atoms": "Si3–F7", "group": "F", "length_ang": 1.737, "bond_order": 0.46, "charge": -0.62, "hydrogen_bonds_accepted": 1, "angle_from_the_leaving_atom": 92}, {"atoms": "Si3–O10", "group": "OH₂", "length_ang": 2.026, "bond_order": 0.32, "charge": -0.7, "hydrogen_bonds_accepted": 0, "angle_from_the_leaving_atom": 87}]}, {"point": "saddle 3", "what": "Between the two ends of its descents, Si3–C2 breaks and H16 moves from O10 to C2.", "unstable_mode_per_cm": "1485i", "that_mode_mostly_changes": ["C2–H16", "O10–H16"], "free_energy_at_25_C_kJ_per_mol": {"ωB97M-V": 46.8, "PBE0-D3(BJ)": 50.3, "r²SCAN-D4": 33.6, "LC-ωPBE-D3(BJ)": 47.7, "CCSD(T)": 56.7, "ωB97M-V in C-PCM": 51.9}, "energy_without_thermal_terms_by_ωB97M-V_kJ_per_mol": -16.1, "centre": "Si3", "centre's_charge": 2.0, "centre's_neighbours": [{"atoms": "Si3–C2", "group": "CH₂(N), which leaves", "length_ang": 2.33, "bond_order": 0.26, "charge": -0.58}, {"atoms": "Si3–F4", "group": "F", "length_ang": 1.672, "bond_order": 0.53, "charge": -0.64, "hydrogen_bonds_accepted": 0, "angle_from_the_leaving_atom": 85}, {"atoms": "Si3–F5", "group": "F", "length_ang": 1.685, "bond_order": 0.52, "charge": -0.64, "hydrogen_bonds_accepted": 0, "angle_from_the_leaving_atom": 86}, {"atoms": "Si3–F6", "group": "F", "length_ang": 1.667, "bond_order": 0.55, "charge": -0.62, "hydrogen_bonds_accepted": 0, "angle_from_the_leaving_atom": 89}, {"atoms": "Si3–F7", "group": "F", "length_ang": 1.652, "bond_order": 0.57, "charge": -0.62, "hydrogen_bonds_accepted": 0, "angle_from_the_leaving_atom": 173}, {"atoms": "Si3–O10", "group": "OH₂", "length_ang": 1.824, "bond_order": 0.45, "charge": -0.81, "hydrogen_bonds_accepted": 0, "angle_from_the_leaving_atom": 76}], "other_changing_bonds": [{"atoms": "C2–H16", "length_ang": 1.467, "bond_order": 0.34}, {"atoms": "O10–H16", "length_ang": 1.183, "bond_order": 0.44}]}, {"point": "the products' complex", "molecules": "SiHOF₄⁻ + CH₆N⁺ + 2 H₂O", "free_energy_at_25_C_kJ_per_mol": {"ωB97M-V": -175.5, "PBE0-D3(BJ)": -166.8, "r²SCAN-D4": -179.9, "LC-ωPBE-D3(BJ)": -172.9, "CCSD(T)": -177.8, "ωB97M-V in C-PCM": -175.2}, "energy_without_thermal_terms_by_ωB97M-V_kJ_per_mol": -241.8, "centre": "Si3", "centre's_charge": 2.06, "centre's_neighbours": [{"atoms": "Si3–C2", "group": "CH₃(N), which leaves", "length_ang": 4.374, "bond_order": 0, "charge": -0.32}, {"atoms": "Si3–F4", "group": "F", "length_ang": 1.689, "bond_order": 0.53, "charge": -0.65, "hydrogen_bonds_accepted": 0}, {"atoms": "Si3–F5", "group": "F", "length_ang": 1.634, "bond_order": 0.6, "charge": -0.6, "hydrogen_bonds_accepted": 0}, {"atoms": "Si3–F6", "group": "F", "length_ang": 1.634, "bond_order": 0.6, "charge": -0.6, "hydrogen_bonds_accepted": 0}, {"atoms": "Si3–F7", "group": "F", "length_ang": 1.705, "bond_order": 0.49, "charge": -0.62, "hydrogen_bonds_accepted": 1}, {"atoms": "Si3–O10", "group": "OH", "length_ang": 1.664, "bond_order": 0.7, "charge": -0.89, "hydrogen_bonds_accepted": 1}]}], "barrier": {"at_25_C_kJ_per_mol": {"ωB97M-V": 117.9, "PBE0-D3(BJ)": 116.1, "r²SCAN-D4": 106.6, "LC-ωPBE-D3(BJ)": 119.8, "CCSD(T)": 125.5, "ωB97M-V in C-PCM": 117.8}, "range_over_the_methods_kJ_per_mol": 18.9, "that_range_as_percent_of_ωB97M-V's_barrier": 16, "by_ωB97M-V_it_runs": "from intermediate 3, a side well that is reached more easily than that top, to saddle 3", "its_parts_by_ωB97M-V_kJ_per_mol": {"energy_in_a_vacuum": 167.8, "the_continuum": -46.1, "zero_point_energy": -8.6, "thermal_enthalpy": -3.7, "minus_T_times_entropy": 8.4}, "the_same_rise_by_the_structures'_B3LYP-D4_kJ_per_mol": 133.1}, "rates": [{"celsius": 25, "barrier_by_ωB97M-V_kJ_per_mol": 117.9, "log10_of_the_rate_per_second_with_1_mol_per_L_of_etchant": {"ωB97M-V": -7.9, "PBE0-D3(BJ)": -7.5, "r²SCAN-D4": -5.9, "LC-ωPBE-D3(BJ)": -8.2, "CCSD(T)": -9.2, "ωB97M-V in C-PCM": -7.8}, "log10_of_the_dilute_rate_constant_from_the_separate_reactants_by_ωB97M-V_L_per_mol_s": 4.6}, {"celsius": 80, "barrier_by_ωB97M-V_kJ_per_mol": 119.0, "log10_of_the_rate_per_second_with_1_mol_per_L_of_etchant": {"ωB97M-V": -4.7, "PBE0-D3(BJ)": -4.5, "r²SCAN-D4": -3.1, "LC-ωPBE-D3(BJ)": -5.0, "CCSD(T)": -5.9, "ωB97M-V in C-PCM": -4.7}}], "other_minima": [{"point": "intermediate 3", "what": "an adduct", "molecules": "SiCH₅NF₄ + 3 H₂O", "free_energy_at_25_C_kJ_per_mol": {"ωB97M-V": -71.1, "PBE0-D3(BJ)": -65.7, "r²SCAN-D4": -73.0, "LC-ωPBE-D3(BJ)": -72.1, "CCSD(T)": -68.7, "ωB97M-V in C-PCM": -65.9}, "energy_without_thermal_terms_by_ωB97M-V_kJ_per_mol": -137.8, "centre": "Si3", "centre's_charge": 1.97, "centre's_neighbours": [{"atoms": "Si3–C2", "group": "CH₂(N), which leaves", "length_ang": 1.891, "bond_order": 0.72, "charge": -0.6}, {"atoms": "Si3–F4", "group": "F", "length_ang": 1.636, "bond_order": 0.61, "charge": -0.6, "hydrogen_bonds_accepted": 0, "angle_from_the_leaving_atom": 122}, {"atoms": "Si3–F5", "group": "F", "length_ang": 1.699, "bond_order": 0.51, "charge": -0.65, "hydrogen_bonds_accepted": 0, "angle_from_the_leaving_atom": 93}, {"atoms": "Si3–F6", "group": "F", "length_ang": 1.637, "bond_order": 0.61, "charge": -0.6, "hydrogen_bonds_accepted": 0, "angle_from_the_leaving_atom": 121}, {"atoms": "Si3–F7", "group": "F", "length_ang": 1.725, "bond_order": 0.47, "charge": -0.62, "hydrogen_bonds_accepted": 1, "angle_from_the_leaving_atom": 89}]}], "net_reaction": {"about": "That bond's reaction with the neutral reagent, between separate molecules in the continuum with no explicit water, each at 1 mol/L but for water, which is pure. Against eight measured equilibria, ωB97M-V's net reactions are 28 kJ/mol (109%) too favourable for the four in which HF replaces a borate's OH, and 6 (47%) off on average for the rest. Against the NBS tables (Wagman et al., J. Phys. Chem. Ref. Data 11, Suppl. 2, 1982), ωB97M-V in SMD hydrates a lone HF 14 kJ/mol (43%) too weakly, and a water 4 kJ/mol (16%) too strongly, which by itself makes the side with HF too high.", "smiles": "F + NC[Si](F)(F)F >> CN + F[Si](F)(F)F", "free_energy_at_25_C_kJ_per_mol": {"ωB97M-V": -116.0, "PBE0-D3(BJ)": -110.4, "r²SCAN-D4": -124.6, "LC-ωPBE-D3(BJ)": -108.9, "CCSD(T)": -122.9, "ωB97M-V in C-PCM": -115.6}, "energy_without_thermal_terms_by_ωB97M-V_kJ_per_mol": -115.4}, "other_saddles_or_held_points": {"about": "These are the structures' own B3LYP-D4 energies, with no thermal terms, above the reactants' complex. None is on the paths above.", "list": [{"between": ["the reactants' complex", "intermediate 3"], "is_a_saddle": false, "energy_kJ_per_mol": -3.6, "changing_bonds_ang": ["Si–F 3.28"]}, {"between": ["intermediate 1", "an adduct"], "is_a_saddle": true, "energy_kJ_per_mol": -2.0, "changing_bonds_ang": ["Si–F 2.23", "F–H 1.16", "O–H 1.19"]}, {"between": ["intermediate 2", "an adduct"], "is_a_saddle": true, "energy_kJ_per_mol": 53.1, "changing_bonds_ang": ["Si–F 2.69"]}, {"between": ["the products' complex", "intermediate 3"], "is_a_saddle": true, "energy_kJ_per_mol": 84.0, "changing_bonds_ang": ["C–Si 2.29", "C–H 1.45", "Si–O 1.86", "O–H 1.18"]}, {"between": ["the products' complex", "an adduct"], "is_a_saddle": true, "energy_kJ_per_mol": 87.5, "changing_bonds_ang": ["C–Si 2.39", "C–H 1.57", "O–H 1.11"]}]}, "starts_in_the_search": 8835, "series": ["SiF₃ bound to an organic group, in which what changes is the group that leaves", "SiF₃–CH₂NH₂ with each etchant"], "structures_ang": {"the separate cluster": ["N 1.135 0.124 1.022", "C -0.263 0.275 0.592", "Si -0.442 -0.166 -1.182", "F 0.353 0.814 -2.162", "F -1.962 -0.135 -1.673", "F 0.101 -1.630 -1.522", "H 1.262 0.545 1.944", "H 1.379 -0.863 1.120", "H -0.560 1.335 0.673", "H -1.003 -0.297 1.188"], "the reactants' complex": ["N -0.627 0.413 -1.057", "C -1.669 -0.639 -1.114", "Si -1.721 -1.839 0.292", "F -1.966 -1.156 1.706", "F -0.411 -2.726 0.438", "F -2.930 -2.843 0.050", "F 1.757 -0.514 -0.699", "O -0.546 1.759 1.417", "O 3.354 1.435 -1.419", "O 1.412 -0.099 1.851", "H -0.732 1.025 -0.213", "H 0.369 0.011 -1.004", "H -1.536 -1.224 -2.039", "H -2.662 -0.165 -1.176", "H 1.620 -0.286 0.894", "H -1.297 1.583 2.003", "H -0.685 1.013 -1.888", "H 3.127 2.180 -0.844", "H 2.748 0.700 -1.134", "H 2.234 0.244 2.231", "H 0.161 1.125 1.703"], "saddle 1": ["N -0.476 1.017 -0.996", "C -0.118 1.852 0.173", "Si 0.551 1.026 1.689", "F -0.351 -0.140 2.279", "F 2.048 0.510 1.566", "F 0.588 2.152 2.818", "F -1.299 -2.969 -0.057", "O 0.968 -1.867 0.127", "O 1.749 -0.399 -1.943", "O -2.459 -0.755 -0.337", "H -1.225 0.305 -0.756", "H 0.359 0.523 -1.400", "H 0.626 2.604 -0.135", "H -1.014 2.406 0.496", "H -2.843 -0.516 0.520", "H 0.085 -2.356 0.066", "H -0.858 1.613 -1.741", "H 1.605 -1.035 -1.192", "H 2.586 0.049 -1.746", "H -2.029 -1.666 -0.199", "H 1.508 -2.352 0.766"], "intermediate 1": ["N -0.576 -0.869 1.723", "C -0.183 0.560 1.913", "Si 0.961 1.307 0.598", "F 0.631 2.866 1.217", "F 1.365 -0.262 -0.018", "F 2.552 1.524 0.946", "F -2.291 -1.086 -0.467", "O -1.056 -0.125 -2.255", "O 1.168 -1.674 -2.364", "O 0.408 1.725 -0.929", "H -1.076 -1.234 2.544", "H -1.208 -0.990 0.902", "H -1.111 1.145 1.977", "H 0.314 0.641 2.892", "H 0.242 -1.469 1.568", "H -0.563 0.629 -1.834", "H -1.754 -0.659 -1.283", "H 1.381 -1.267 -1.499", "H -0.334 -0.778 -2.454", "H 0.079 2.634 -0.997", "H 1.051 -2.619 -2.178"], "saddle 2": ["N -1.521 -0.460 2.263", "C -0.372 -1.253 1.723", "Si 0.904 -0.179 0.750", "F 0.630 1.117 1.856", "F 2.288 -0.717 1.525", "F 0.979 -1.331 -0.492", "F -0.992 0.509 -0.198", "O 1.645 0.940 -0.334", "O -1.086 0.294 -2.539", "O 1.364 0.862 -2.956", "H -1.191 0.279 2.895", "H -2.204 -1.035 2.771", "H 0.117 -1.728 2.586", "H -0.804 -2.045 1.099", "H -2.001 0.010 1.483", "H 1.659 1.843 0.012", "H 1.561 0.878 -1.971", "H -1.670 0.971 -2.921", "H -1.071 0.405 -1.397", "H 1.888 0.132 -3.319", "H -0.124 0.511 -2.836"], "intermediate 2": ["N -0.568 1.389 1.174", "C -0.439 0.022 1.778", "Si -0.745 -1.472 0.587", "F -0.738 -2.748 -0.525", "F -0.135 -2.521 1.774", "F -2.351 -1.736 1.021", "F -1.219 -0.418 -0.710", "O 1.573 1.294 -0.758", "O -0.117 0.867 -2.828", "O 1.165 -1.242 -0.048", "H 0.181 1.557 0.475", "H -1.465 1.505 0.689", "H 0.565 -0.023 2.222", "H -1.163 -0.028 2.603", "H 2.435 1.721 -0.877", "H -0.580 0.306 -2.170", "H 1.125 1.280 -1.641", "H -0.501 2.131 1.880", "H 0.185 0.255 -3.516", "H 1.360 -1.819 -0.804", "H 1.433 -0.319 -0.324"], "saddle 3": ["N 0.681 -1.697 -0.634", "C 0.734 -1.306 0.807", "Si -1.257 -0.308 1.491", "F -0.603 -0.407 3.027", "F -1.662 -0.293 -0.144", "F -1.930 -1.826 1.646", "F -2.577 0.571 1.954", "O 1.281 0.540 -2.227", "O -0.429 2.469 -1.148", "O -0.141 1.105 1.201", "H 1.313 -2.475 -0.861", "H -0.266 -1.984 -0.905", "H 1.782 -1.044 1.031", "H 0.514 -2.194 1.411", "H 0.937 -0.889 -1.253", "H 0.479 0.131 0.945", "H 2.192 0.854 -2.120", "H 0.717 1.271 -1.888", "H -0.143 3.397 -1.151", "H -0.307 1.612 0.364", "H -1.314 2.473 -1.545"], "the products' complex": ["N 0.046 -0.723 -1.584", "C 0.004 -2.101 -1.040", "Si 1.845 0.872 1.588", "F 3.318 1.695 1.637", "F 1.120 2.103 2.380", "F 2.470 -0.322 2.511", "F 0.355 0.042 1.563", "O -2.525 0.391 -1.276", "O -2.144 1.130 1.330", "O 1.867 0.797 -0.074", "H -0.897 -0.267 -1.532", "H 0.720 -0.127 -1.054", "H -0.696 -2.703 -1.634", "H 1.008 -2.540 -1.086", "H 0.338 -0.718 -2.568", "H -2.688 1.194 -1.793", "H -2.464 0.696 -0.336", "H -2.729 0.692 1.967", "H -1.257 0.747 1.493", "H 2.641 1.196 -0.498", "H -0.334 -2.055 0.002"], "intermediate 3": ["N -1.883 -0.713 -0.761", "C -0.435 -0.974 -1.004", "Si 0.515 -1.742 0.439", "F 1.043 -0.852 1.706", "F -0.903 -2.128 1.291", "F 0.941 -3.323 0.435", "F 1.984 -1.385 -0.392", "O 2.591 1.289 -0.597", "O -1.800 1.225 1.219", "O 0.446 2.599 0.528", "H -2.381 -1.559 -0.464", "H -2.349 -0.356 -1.604", "H 0.024 -0.019 -1.291", "H -0.348 -1.644 -1.873", "H 2.439 0.321 -0.583", "H 2.676 1.516 -1.535", "H 1.212 2.112 0.133", "H -1.989 0.008 0.000", "H -1.652 0.810 2.082", "H 0.824 3.112 1.258", "H -0.956 1.703 1.013"]}, "run_times": ["search by a learned potential (OrbMol-v2) plus a model of solvation, 2 runs (11 to 21 atoms): 238 to 1,115 s each on 16 vCPUs (AMD EPYC).", "convergence of saddles, with the descents to their ends, by B3LYP-D4 in C-PCM water, in PySCF, 8 runs (21 atoms): 348 to 813 s each on 8 vCPUs (AMD EPYC, Intel Xeon).", "relaxation of the lowest candidates by B3LYP-D4 in C-PCM water, in PySCF, 5 runs (21 atoms): 145 to 331 s each on 8 vCPUs (AMD EPYC, Intel Xeon).", "vibrations by B3LYP-D4 in C-PCM water, in PySCF, 8 runs (21 atoms): 279 to 482 s each on 16 vCPUs (AMD EPYC, Intel Xeon).", "def2-TZVPD single points in PySCF, in four functionals in SMD water, and in ωB97M-V also in C-PCM and a vacuum, 16 runs (2 to 21 atoms): 11 to 777 s each on 4 vCPUs (AMD EPYC, Intel Xeon).", "search by a learned potential (OrbMol-v2) plus a model of solvation, 4 runs (2 to 10 atoms): 11 to 43 s each on 4 vCPUs (AMD EPYC, Intel Xeon).", "relaxation of the lowest candidates by B3LYP-D4 in C-PCM water, in PySCF, 5 runs (2 to 11 atoms): 12 to 117 s each on 4 vCPUs (AMD EPYC, Intel Xeon).", "vibrations by B3LYP-D4 in C-PCM water, in PySCF, 5 runs (2 to 11 atoms): 7 to 122 s each on 4 vCPUs (AMD EPYC)."]}